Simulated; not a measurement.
{"formula": "Ba2AuZn3Sn4", "space_group": "P-4m2", "property": "orbital make-up of the electronic states", "method": {"name": "r²SCAN, with Löwdin's projections of the states", "program": "our DFT code", "known_error": "In our tests on 61 crystals, our DFT code and VASP agreed within 0.05 eV on a centre and 1 point on a share nine times in ten, but another choice of orbitals often changes a share by 10 to 60% of itself, and typically moves a centre by 0.1 eV, or by 0.3 for an early metal's d and 0.7 for a metal's p."}, "notes": ["Our DFT code projects the states on free atoms' orbitals, made orthogonal by Löwdin's method, and our own script averages over energy, so counts and shares are approximate.", "A shell's centre is the mean energy of the middle 80% of its filled states, over all its element's atoms, and its marks are the means around their 10% and 90% points. Its count includes its share of the bonds, so a formally empty shell has one too.", "In our tests against measurement (in arXiv:1505.05245 and arXiv:2007.11150), r²SCAN put the d states of Zn and Cd 1.6 to 3.2 eV too high.", "Energies are from the Fermi level, and states are counted down to −12 eV, or −17 for Ba 5p, Zn 3d, Sn 5s and Sn 5p. A shell may have gaps between its marks, so its centre is a mean and needn't be a level. Weight in a distant band can pull a mark far out, and the centre too.", "Densities of states are of both spins, and are converged to about 5%, except beside narrow peaks and in dips. Those at the Fermi level are averaged over about 0.1 eV, so beside a steep edge they take in its tail.", "The rest of the states lies in shells that aren't named, such as most elements' outer s, or in no orbital, as between the atoms. Most metals' empty p shells aren't projected on, so their neighbours' counts and shares take in part of that weight.", "The empty d shell of Ba is projected on for the shares, and not for the counts.", "The d shell of Ba is wide enough to take in part of the neighbours' states, so its weight at the Fermi level can be too high.", "These states are calculated without spin–orbit coupling, which would split Au 5d, Ba 5p and Sn 5p."], "values": {"filled_shells": {"Ba 5p": {"electrons_per_atom": 6.0, "centre_eV": -13.77, "lower_mark_eV": -13.9, "upper_mark_eV": -13.3}, "Au 5d": {"electrons_per_atom": 9.7, "centre_eV": -4.71, "lower_mark_eV": -5.4, "upper_mark_eV": -3.4}, "Zn 3d": {"electrons_per_atom": 10.0, "centre_eV": -7.57, "lower_mark_eV": -7.9, "upper_mark_eV": -7.3}, "Sn 5s": {"electrons_per_atom": 1.7, "centre_eV": -7.29, "lower_mark_eV": -9.4, "upper_mark_eV": -2.8}, "Sn 5p": {"electrons_per_atom": 3.5, "centre_eV": -2.55, "lower_mark_eV": -6.4, "upper_mark_eV": -0.6}}, "states_at_the_fermi_level_per_eV_per_atom": 0.28, "mean_states_per_eV_per_atom_in_ranges_from_the_fermi_level": {"−1.5 to 0 eV": 0.45, "−0.3 to 0 eV": 0.32, "0 to 0.3 eV": 0.29, "0 to 1.5 eV": 0.26}, "shares_at_the_fermi_level_percent": {"Sn 5p": 58, "Ba 5d": 19, "Sn 5s": 4, "Au 5d": 4, "Zn 3d": 1, "the rest": 14}, "states_at_the_fermi_level_per_eV_per_atom_of_its_element": {"Ba 5d": 0.27, "Au 5d": 0.11, "Zn 3d": 0.008, "Sn 5s": 0.029, "Sn 5p": 0.41}}, "structure": {"cell": {"a": 4.787, "c": 11.237}, "sites": [["Ba", "2g", 0, 0.5, 0.242], ["Au", "1a", 0, 0, 0], ["Zn", "1b", 0.5, 0.5, 0], ["Zn", "2g", 0, 0.5, 0.6341], ["Sn", "1c", 0.5, 0.5, 0.5], ["Sn", "1d", 0, 0, 0.5], ["Sn", "2g", 0, 0.5, 0.8729]], "relaxed_in": "r²SCAN", "starting_structure": "a calculated one from the Alexandria database"}, "ground_state": {"method": "r²SCAN", "program": "our DFT code", "energy_above_hull_meV_per_atom": 16, "magnetic_order": "none"}, "notes_on_the_results": {"notes": ["Within 1.5 eV of the Fermi level the density of states, per eV and atom and averaged over about 0.1 eV, is highest (0.57) at −1.05 eV. Within 1.5 eV of the Fermi level it is lowest (0.18) at +0.90 eV."]}, "run_times": {"this_property": ["Our DFT code, r²SCAN single point with density of states, 2 runs (10 atoms, 256 k-points, 1,176-point k-mesh for the density of states): 38 to 42 s each on 16 vCPUs (AMD EPYC).", "Of these, the runs added for the analysis of the shells (methods run: r²SCAN) used 11 vCPU-minutes.", "Of these, the runs added for the analysis of the Fermi level (methods run: r²SCAN) used 10 vCPU-minutes.", "A calculation may also rest on runs that weren't added for it."]}}